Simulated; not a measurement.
{"formula": "NbIBr3", "space_group": "Immm", "property": "refractive index and optical absorption", "method": {"name": "r²SCAN+rVV10 by independent particles, moved to HSE06's gap, without excitons, local fields, phonons or spin–orbit coupling", "program": "dft", "known_error": "In our tests on 54 crystals with direct gaps over 1.2 eV, it missed the refractive index measured below the gap by 3% on average, while Abbe numbers were about a quarter too high, and absorption near the edge was often only half the measured."}, "notes": ["Local fields would lower the index and the absorption most for light polarised perpendicular to its chains. If p, d or f levels of I form a band edge, spin–orbit coupling mixes them, which can brighten a weak or forbidden transition, though not one that parity forbids, and can shrink the spread between polarisations.", "The onsets share the error of HSE06's gap. We have no test on such crystals, and in our tests on other compounds of early transition metals HSE06 was usually wider than the measured gap, mostly an edge of absorption, by 0.4 to 1.0 eV."], "caution": "Some of these results are doubtful; see the notes after them.", "values": {"refractive_index_at_long_wavelengths": 2.53, "electronic_permittivity": 6.41, "refractive_index_at_589_nm": 3.06, "refractive_index_at_589_nm_by_polarisation": {"along a": 3.22, "along b": 3.3, "along c": 2.63}, "birefringence_at_long_wavelengths": 0.36, "birefringence_at_589_nm": 0.676, "abbe_number": null, "onset_of_direct_absorption_at_1_per_μm_eV": 1.73, "onset_above_band_gap_eV": 0.02, "onset_of_direct_absorption_at_10_per_μm_eV": 2.24, "direct_absorption_at_589_nm_per_μm": 4.0, "efficiency_of_an_ideal_solar_cell_0.5_μm_thick_by_direct_absorption_percent": 25.6}, "structure": {"cell": {"a": 7.411, "b": 8.531, "c": 9.799}, "sites": [["Nb", "4e", 0.2922, 0, 0], ["I", "4i", 0, 0, 0.1991], ["Br", "4j", 0.5, 0, 0.2106], ["Br", "8n", 0.2575, 0.2876, 0]], "relaxed_in": "r²SCAN+rVV10", "starting_structure": "a calculated one, made by putting other elements into a structure from the Materials Project or the Crystallography Open Database and relaxing it with the learned potential PET-OMat"}, "ground_state": {"method": "r²SCAN+rVV10", "program": "dft", "energy_above_hull_meV_per_atom": 4, "magnetic_order": "none"}, "notes_on_the_results": {"notes": ["Every transition is moved up by 0.63 eV, which makes the least direct gap 1.72 eV, as in HSE06. That is also its band gap, to within 0.02 eV.", "The transition across r²SCAN+rVV10's least direct gap, at Γ, is weak: its Kane energy 2|p|²/m is 0.13 eV, as a mean over polarisations (0.00 along a, 0.23 along b and 0.16 along c). That is summed over the 2 transitions within about 0.03 eV of the lowest. The first transition at that point whose mean Kane energy is 1 eV or more lies 1.44 eV higher.", "Some polarisation reaches 1 per μm at 1.72 eV, and at 2.03 eV all of them do, a spread of 0.31 eV. By axis, it is first reached at 2.03 eV along a, 1.72 eV along b and 1.72 eV along c. In between, the strongest absorption falls back to 1.8 per μm, at 1.93 eV.", "Up to 9 eV, the mean ε₂, smoothed by 0.1 eV, has peaks of 14 at 3.2 eV, 4.6 at 4.4 eV and 6.4 at 6.0 eV.", "Light of 589 nm lies above the direct gap, so the index there is the real part of a complex one, which we haven't tested and which can change fast with the wavelength. The mean index rises by 0.1505 from 656 to 486 nm, for an Abbe number of 13.8, which doesn't count, since the crystal absorbs at or near those wavelengths.", "Sunlight (AM1.5G) offers 22.1 mA/cm² above the band gap of 1.71 eV, of which a film 500 nm thick on a mirror, with no reflection at its front, absorbs 19.7. With only the radiative loss of a perfect absorber with that gap, a film's efficiency would be 25.6%.", "Spin–orbit coupling, which is left out, narrows the least direct gap by 0.12 eV, and may move the onsets by as much.", "The remaining notes are on the crystal's structure and ground state.", "At its size, the gap in r²SCAN+rVV10 is typically 20 to 40% too narrow, by our tests, and can be under half the real one."]}, "run_times": {"this_property": ["HSE06 single point with band energies (10 atoms, 4×4×4 k-mesh, bands at 2 k-points): 20 s on 16 vCPUs (AMD EPYC 9R45).", "r²SCAN+rVV10 single point with independent-particle optics (10 atoms, 72 k-points, 36-point k-mesh for the optics, 116 bands, k·p interpolation between the k-points): 75 s on 4 vCPUs (Intel Xeon).", "r²SCAN+rVV10 single point with independent-particle optics (10 atoms, 72 k-points, 1 k-point for the optics, 27 empty bands): 35 s on 4 vCPUs (Intel Xeon).", "Together these used 13 vCPU-minutes."]}}